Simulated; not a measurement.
{"formula": "MgNiRuSn", "space_group": "F-43m", "property": "Mössbauer parameters", "of": {"nucleus": "119Sn"}, "method": {"name": "r²SCAN", "program": "dft", "known_error": "In our tests its isomer shifts missed 27 measured ones by 0.12 mm/s on average, and its splittings were typically a quarter off, and too large for tin(II)."}, "notes": ["The parameters are for atoms at rest. Velocities are for the γ ray of 23.87 keV.", "The isomer shift is against CaSnO₃ or SnO₂, from the density at the nucleus by a straight line that is fitted to the measured shifts of 27 sites. How well it ranks similar crystals hasn't been tested.", "The values leave out spin–orbit coupling."], "values": {"sites": {"Sn": {"isomer_shift_mm_per_s": 1.23, "quadrupole_splitting_mm_per_s": 0}}}, "structure": {"cell": {"a": 6.203}, "sites": [["Mg", "4a", 0, 0, 0], ["Ni", "4c", 0.25, 0.25, 0.25], ["Ru", "4d", 0.75, 0.75, 0.75], ["Sn", "4b", 0.5, 0.5, 0.5]], "relaxed_in": "r²SCAN", "starting_structure": "a calculated one from the Open Quantum Materials Database"}, "ground_state": {"method": "r²SCAN", "program": "dft", "energy_above_hull_meV_per_atom": 44, "magnetic_order": "none"}, "notes_on_the_results": {"notes": ["By Löwdin's projections, Sn's valence shell holds 1.38 s and 3.21 p electrons. These counts move charge from anions to cations, so they compare only between sites with like neighbours, and to about 0.03 electron. In a few test crystals an s electron was worth about +3.6 mm/s of shift, and a p electron −0.4."]}, "run_times": {"this_property": ["r²SCAN single point with electric field gradients, 2 runs (4 atoms): 19 s (19×19×19 k-mesh) and 38 s (26×26×26 k-mesh) on 4 vCPUs (AMD EPYC).", "r²SCAN single point (4 atoms, 15×15×15 k-mesh): 11 s on 4 vCPUs (AMD EPYC).", "Together these used 4.5 vCPU-minutes."]}}